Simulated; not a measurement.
{"formula": "KCuOsCl6", "space_group": "C2", "property": "refractive index and optical absorption", "method": {"name": "r²SCAN+rVV10 by independent particles, moved to HSE06's gap, without excitons, local fields, phonons or spin–orbit coupling", "program": "dft", "known_error": "In our test on PbTe, whose gap spin–orbit coupling nearly closes, this method falsely made it a solar cell of 28% efficiency."}, "notes": ["Spin–orbit coupling, which is left out, may change the gap and this spectrum.", "The onsets share the error of HSE06's gap. In our tests on 44 magnetic insulators of 3d metals, HSE06 missed the measured gap, mostly an edge of absorption, by 0.7 eV on average, and was usually too wide.", "Coordinates of k are in the reciprocal axes of the conventional cell.", "The remaining notes are on the crystal's structure and ground state.", "r²SCAN binds monovalent Cu in halides too weakly against divalent Cu and the metal, by 0.3 to 0.5 eV for each Cu atom in our tests against measurement. So it makes the real CuCl, CuBr and CuI unstable, and halides with less Cu too stable.", "The ground state's two gaps alone don't show whether spin–orbit coupling has inverted the bands.", "Without a U, the gap in r²SCAN+rVV10 of a compound with moments on an open d shell can be several times too narrow.", "With spin–orbit coupling a gap in r²SCAN+rVV10 is usually too narrow, unless the bands are inverted, so it needn't be nearer the real one than the gap without.", "The magnetic orders were compared without spin–orbit coupling, which is strong on Os, and can change which is lowest.", "r²SCAN+rVV10 can choose the wrong magnetic order, or give one to a crystal that really has none."], "caution": "Some of these results are doubtful; see the notes after them.", "values": {"refractive_index_at_long_wavelengths": 2.54, "electronic_permittivity": 6.74, "refractive_index_at_589_nm": 1.15, "refractive_index_at_589_nm_by_polarisation": {"along a": 0.23, "along b": 1.3, "perpendicular to the ab plane": 1.91}, "birefringence_at_long_wavelengths": 1.28, "birefringence_at_589_nm": 1.683, "abbe_number": null, "onset_of_direct_absorption_at_1_per_μm_eV": 1.07, "onset_above_band_gap_eV": 0.08, "onset_of_direct_absorption_at_10_per_μm_eV": 1.07, "direct_absorption_at_589_nm_per_μm": 0.0096, "efficiency_of_an_ideal_solar_cell_0.5_μm_thick_by_direct_absorption_percent": 23.0}, "structure": {"cell": {"a": 6.431, "b": 10.547, "c": 6.784, "beta": 92.33}, "sites": [["K", "2a", 0, 0, 0], ["Cu", "2b", 0, 0.6879, 0.5], ["Os", "2b", 0, 0.3488, 0.5], ["Cl", "4c", 0.1343, 0.5178, 0.6998], ["Cl", "4c", 0.1592, 0.2034, 0.7134], ["Cl", "4c", 0.1946, 0.8409, 0.6779]], "relaxed_in": "r²SCAN+rVV10", "starting_structure": "a calculated one from the Alexandria database"}, "ground_state": {"method": "r²SCAN+rVV10", "program": "dft", "energy_above_hull_meV_per_atom": 70, "magnetic_order": "ferromagnetic", "kind_of_order_is_decided_in_this_method": false}, "notes_on_the_results": {"notes": ["Spin–orbit coupling takes much of r²SCAN+rVV10's gap, so this spectrum, which lacks it, may be far from the real one.", "Every transition is moved up by 0.73 eV, which makes the least direct gap 1.07 eV, as in HSE06. The band gap in HSE06 is 0.99 eV, and without phonons nothing is absorbed between the two.", "The transition across r²SCAN+rVV10's least direct gap, at a point near k = (0.17, 0.58, −0.45), is weak: its Kane energy 2|p|²/m is 0.09 eV, as a mean over polarisations. No transition at that point up to 3.0 eV higher has a mean Kane energy of 1 eV. But absorption is strong just above that gap, so the transition across the least direct gap doesn't describe the edge.", "Up to 8 eV, the mean ε₂, smoothed by 0.1 eV, has peaks of 15 at 1.2 eV, 0.32 at 2.7 eV, 1.7 at 3.9 eV and 3.9 at 6.4 eV.", "Light of 589 nm lies above the direct gap, so the index there is the real part of a complex one, which we haven't tested and which can change fast with the wavelength. The mean index rises by 0.5732 from 656 to 486 nm, for an Abbe number of 0.3, which doesn't count, since the crystal absorbs at or near those wavelengths.", "The mean indices, the absorption, its onsets and the efficiency are from n and k averaged over the three principal polarisations, whose permittivities are the eigenvalues of the complex tensor. The electronic permittivity is the mean of those eigenvalues in the static limit, and so needn't be the mean index squared. At 589 nm the three polarisations have indices of 0.23, 1.30 and 1.91, and coefficients 4πk/λ of 0.01, 0.02 and under 0.01 per μm. Where the polarisations differ much, a real film or powder can be far from their mean, depending on its grains' size and orientation. Strong transitions at lower photon energies push at least one polarisation's ε₁ near or below zero there. Local fields and those transitions' lifetimes would move and weaken that resonance, so the values at this wavelength are only rough.", "Sunlight (AM1.5G) offers 48.7 mA/cm² above the band gap of 0.99 eV, of which a film 500 nm thick on a mirror, with no reflection at its front, absorbs 36.0 by direct transitions. With only the radiative loss of a perfect absorber with that gap, a film's efficiency would be 23.0%. That is as uncertain as the absorption near the edge.", "At photon energies where a polarisation has a negative ε₁ and an ε₂ under 0.05, it reflects light and hardly absorbs it, so its k counts as zero in the absorption, the onsets and the efficiency.", "The shift exceeds the gap that it corrects, so the strength of the absorption near the edge is uncertain. Where that absorption is strong, the index is uncertain too, even at long wavelengths. In a magnet one shift for all transitions is crude, and those within an ion's own shell, which colour many such crystals, are missing. If p, d or f levels of Os form a band edge, spin–orbit coupling mixes them, which can brighten a weak or forbidden transition, though not one that parity forbids.", "The remaining notes are on the crystal's structure and ground state.", "The crystal's relaxation began in space group P312 with 9 atoms in the primitive cell, and didn't keep that symmetry.", "The magnetic order is undecided, since an order that lay near or below parallel spins in rougher runs has no final run on this structure."]}, "run_times": {"this_property": ["HSE06 single point with band energies, 2 runs (9 atoms, 32 k-points, bands at 9 k-points, spin-polarised): 47 to 78 s each on 16 vCPUs (Intel Xeon).", "PBEsol+U single point, 4 runs (9 atoms, 12 k-points, spin-polarised): 12 to 25 s each on 4 vCPUs (Intel Xeon), summing to 67 s.", "PBEsol+U search for the lowest filling of the orbitals (9 atoms, 12 k-points, spin-polarised, light settings): 50 s on 4 vCPUs (Intel Xeon).", "r²SCAN+rVV10 single point with independent-particle optics (9 atoms, 180 k-points, 45-point k-mesh for the optics, 92 bands, k·p interpolation between the k-points, spin-polarised): 84 s on 16 vCPUs (Intel Xeon).", "r²SCAN+rVV10 single point with independent-particle optics (9 atoms, 180 k-points, 1 k-point for the optics, 17 empty bands, spin-polarised): 83 s on 16 vCPUs (Intel Xeon).", "Together these used 86 vCPU-minutes."]}}